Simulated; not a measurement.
{"formula": "ZnMnCrS4", "space_group": "Imma", "property": "relaxed structure and formation energy", "method": {"name": "r²SCAN", "program": "dft", "known_error": "On magnetic metals in our tests, it missed measured formation enthalpies by 0.08 eV per atom and volumes by 2% on average. Its competing phases and elements may have used one too. Put on one zero, their energies agreed within 0.13 meV per atom in nine of ten, but about one magnetic run in fifty ended in another state."}, "notes": ["A learned potential took the relaxation's first steps, and DFT finished it. No distortion of lower symmetry was looked for, except any that an order of spins or orbitals brings, so the crystal may be unstable against one.", "The hull is built from a list of measured and predicted phases of these elements, in the same method. Most of those were relaxed by a learned potential and then loosely by DFT, which in a few left the potential's cell as it was.", "In our tests the cohesive energies of 22 transition metals missed by 0.4 eV per atom on average, and a compound carries its elements' errors in proportion.", "The states at the Fermi level are averaged over about 0.1 eV.", "A label such as S1 counts that element's sites, in the structure's order.", "Our list of phases has no other structure of this formula, so none was compared.", "Without a U, r²SCAN can turn an insulating sulfide or selenide with moments into a metal, as r²SCAN did GaV₄S₈ in our tests, though most such metals had no gap in HSE06 either.", "r²SCAN can give a metal moments that are too large, or that the real one lacks, and can choose the wrong order."], "values": {"formation_energy_eV_per_atom": -0.978, "energy_above_hull_meV_per_atom": 26, "cohesive_energy_eV_per_atom": 3.84, "band_gap_eV": 0.0, "states_at_fermi_level_per_eV_per_atom": 0.27, "unenhanced_sommerfeld_coefficient_mJ_per_K2_per_mol_of_atoms": 0.64, "density_g_per_cm3": 3.93, "volume_Å3_per_atom": 18.16, "magnetic_order": "ferromagnetic", "kind_of_order_is_decided_in_this_method": true, "net_moment_μB_per_formula_unit": 7.0, "dimensions_of_bonding": 3, "is_polar": false, "nearest_neighbours_Å": {"Zn–S": 2.33, "Cr–S": 2.41, "Mn–S": 2.43}, "neighbours": {"Zn": "4 S at 2.33 Å [ZnS₄ tetrahedron]", "Mn": "6 S (4 at 2.43 and 2 at 2.48 Å) [MnS₆ octahedron, angles 85 to 95°]", "Cr": "6 S at 2.41 Å [CrS₆ octahedron, angles 85 to 95°]", "S1": "1 Zn at 2.33 Å, 1 Cr at 2.41 Å and 2 Mn at 2.43 Å", "S2": "1 Zn at 2.33 Å, 2 Cr at 2.41 Å and 1 Mn at 2.48 Å"}, "shortest_distances_of_other_pairs_Å": {"Mn–Mn": 3.53, "Cr–Cr": 3.55, "Mn–Cr": 3.56}, "lowest_mixture_of_other_formulas": [{"formula": "ZnCr2S4", "space_group": "Fd-3m", "share_of_atoms": 0.5, "formation_energy_eV_per_atom": -1.072, "structure_is_from": "the Materials Project"}, {"formula": "MnS2", "space_group": "P-3m1", "share_of_atoms": 0.214, "formation_energy_eV_per_atom": -0.782, "structure_is_by_analogy": true}, {"formula": "MnS", "space_group": "F-43m", "share_of_atoms": 0.143, "formation_energy_eV_per_atom": -1.12, "structure_is_from": "the Materials Project"}, {"formula": "ZnS", "space_group": "F-43m", "share_of_atoms": 0.143, "formation_energy_eV_per_atom": -0.982, "structure_is_from": "the Materials Project"}], "energy_above_that_mixture_meV_per_atom": 26}, "structure": {"cell": {"a": 7.066, "b": 7.106, "c": 10.128}, "sites": [["Zn", "4e", 0, 0.25, 0.6284], ["Mn", "4c", 0.25, 0.25, 0.25], ["Cr", "4a", 0, 0, 0], ["S", "8h", 0, 0.016, 0.2375], ["S", "8i", 0.2312, 0.25, 0.0054]], "relaxed_in": "r²SCAN", "before_relaxation": {"source": "a calculated one from the Alexandria database", "space_group": "Imma", "cell": {"a": 7.08, "b": 7.143, "c": 10.063}, "sites": [["Zn", "4e", 0, 0.25, 0.6281], ["Mn", "4c", 0.25, 0.25, 0.25], ["Cr", "4a", 0, 0, 0], ["S", "8h", 0, 0.0189, 0.2386], ["S", "8i", 0.2287, 0.25, 0.0078]]}}, "notes_on_the_results": {"notes": ["Through its 4 S, Zn shares corners with 6 Mn and 6 Cr. Through its 6 S, Mn shares edges with 2 Mn and 4 Cr, and corners with 6 Zn. Through its 6 S, Cr shares edges with 4 Mn and 2 Cr, and corners with 6 Zn.", "The formation energy is relative to hcp Zn, antiferromagnetic δ-Mn (lower in r²SCAN than its usual form), antiferromagnetic bcc Cr and orthorhombic S₈.", "The MnS in the mixture lies 45 meV per atom below its usual form, which is in space group Fm-3m (COD 9008675).", "Its electrons could fill whole bands, but these overlap the next by at least 0.75 eV."]}, "run_times": {"relaxation_and_ground_state": ["The learned potential PET-OMat, first guess at the structure, which DFT may not use (14 atoms): 8 s on 4 vCPUs (Intel Xeon).", "r²SCAN single point (14 atoms, 48 k-points, spin-polarised): 15 s on 4 vCPUs (AMD EPYC).", "r²SCAN single point, 15 runs (spin-polarised): from 8 s (14 atoms, 200 k-points, light settings) to 37 s (28 atoms, 100 k-points, light settings) on 16 vCPUs (AMD EPYC), summing to 5.8 min.", "r²SCAN relaxation, 2 runs (14 atoms, spin-polarised): 29 s (144 k-points, 6 steps) and 34 s (192 k-points, 7 steps) on 16 vCPUs (AMD EPYC).", "r²SCAN single point with band energies, 2 runs (14 atoms, 7×7×7 k-mesh, spin-polarised): 18 s (bands at 4 k-points) and 31 s (bands at 152 k-points) on 16 vCPUs (AMD EPYC).", "Together these used 2.1 vCPU-hours."]}}